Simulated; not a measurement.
{"formula": "BiSc(BO3)2", "space_group": "R-3", "property": "elastic stiffness", "method": {"name": "r²SCAN, from the stresses under strains of about 1% with the atoms relaxed, at 0 K", "program": "dft", "known_error": "In our tests of r²SCAN on semiconductors and insulators without moments, the bulk modulus was typically 6% from the measured one (167 crystals), and the shear modulus 4%, mostly too high (57)."}, "notes": ["The constants are the independent ones, in Voigt's notation, with x along a and y in the plane of a and b.", "The first three moduli are a polycrystal's, as Hill's means of Reuss's and Voigt's bounds, and they give the sound speeds and the Debye temperature. The hydrostatic bulk modulus is a single crystal's, in the limit of zero pressure. The minimum conductivity is Cahill's estimate of what vibrations alone would carry in the same solid fully disordered, at high temperature, and isn't the crystal's.", "An elastically stable crystal can still have unstable vibrations.", "The values leave out spin–orbit coupling.", "The remaining notes are on the crystal's structure and ground state.", "With spin–orbit coupling a gap in r²SCAN is usually too narrow, so it needn't be nearer the real one than the gap without."], "structure": {"cell": {"a": 4.949, "c": 16.133}, "sites": [["Bi", "3a", 0, 0, 0], ["Sc", "3b", 0, 0, 0.5], ["B", "6c", 0, 0, 0.2438], ["O", "18f", 0.0341, 0.2937, 0.2448]], "relaxed_in": "r²SCAN", "starting_structure": "a calculated one, made by putting other elements into a structure from the Materials Project or the Crystallography Open Database and relaxing it with the learned potential PET-OMat"}, "values": {"bulk_modulus_GPa": 151, "shear_modulus_GPa": 64.0, "young_modulus_GPa": 168, "poisson_ratio": 0.31, "elastically_stable": true, "elastic_constants_GPa": {"C11": 293, "C12": 120, "C13": 109, "C33": 163, "C44": 63.7, "C14": 26.9, "C15": -12.2}, "density_g_per_cm3": 5.41, "hydrostatic_bulk_modulus_GPa": 144, "bulk_modulus_bounds_GPa": [144, 159], "shear_modulus_bounds_GPa": [57.8, 70.3], "universal_anisotropy_index": 1.2, "bulk_over_shear_modulus": 2.36, "young_moduli_along_x_y_z_GPa": [189, 189, 105], "linear_compressibilities_along_x_y_z_per_TPa": [1.24, 1.24, 4.48], "longitudinal_sound_speed_km_per_s": 6.61, "transverse_sound_speed_km_per_s": 3.44, "mean_sound_speed_km_per_s": 3.85, "debye_temperature_K": 509, "minimum_lattice_thermal_conductivity_W_per_m_K": 1.5}, "ground_state": {"method": "r²SCAN", "program": "dft", "energy_above_hull_meV_per_atom": 0, "magnetic_order": "none"}, "notes_on_the_results": {"notes": ["The remaining notes are on the crystal's structure and ground state.", "Without spin–orbit coupling, a wide gap in r²SCAN of an oxide of Bi is typically within about 10% of the measured edge of absorption."]}, "run_times": {"this_property": ["r²SCAN relaxation in a fixed cell for the elastic constants, 4 runs (10 atoms, 196 k-points): from 9 s (4 steps) to 16 s (5 steps) on 16 vCPUs (AMD EPYC), summing to 50 s."]}}